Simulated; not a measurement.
{"formula": "ScSnNbO6", "space_group": "P4_2nm", "property": "Pockels effect", "method": {"name": "r²SCAN perturbation theory for χ⁽²⁾, the Raman tensors, the Born charges and the vibrations at Γ, in a clamped cell at 0 K and at low optical frequency", "program": "The DFT code, with our own scripts for combining those by Veithen, Gonze and Ghosez's formula", "known_error": "In our tests on ten bulk crystals with gaps over 1.5 eV in r²SCAN, a main entry was typically 16% from the measured one and 0.6 to 1.3 times it, but three or four times off against films of AlN and GaN, and other entries were rougher."}, "notes": ["r is in Voigt's notation, with x, y and z along a, b and c. Symmetry gives the entries that aren't listed, and all change sign in the inverted crystal.", "Each largest value is over all polarisations of the light and directions of the field. The field's sense, which isn't given, is the one that makes r positive, and its parts' signs follow that.", "A field E changes the refractive index n by −n³rE/2.", "Where a cation has a lone pair, as Pb, Bi and Sn can, r²SCAN can greatly overstate the polar distortion, as it did in PbTiO₃ and Sn₂P₂S₆.", "The values leave out spin–orbit coupling.", "The remaining notes are on the crystal's structure and ground state.", "The gap in r²SCAN is typically 20 to 30% too narrow, by our tests."], "structure": {"cell": {"a": 4.772, "c": 9.456}, "sites": [["Sc", "2a", 0, 0, 0], ["Sn", "2a", 0, 0, 0.3318], ["Nb", "2a", 0, 0, 0.668], ["O", "4c", 0.1896, 0.1896, 0.5033], ["O", "4c", 0.1944, 0.1944, 0.8227], ["O", "4c", 0.2032, 0.2032, 0.1692]], "relaxed_in": "r²SCAN", "starting_structure": "a calculated one from the Alexandria database"}, "values": {"largest_r_pm_per_V": 4.07, "largest_n3r_pm_per_V": 48.3, "largest_n3r_over_the_permittivity_along_the_field_pm_per_V": 1.94, "of_the_largest_r": {"light_polarised": "along c", "field": "along c", "electrons_part_pm_per_V": 0.46, "ions_part_pm_per_V": 3.61, "clamped_permittivity_along_the_field": 24.9, "vibrations_that_give_most": [{"frequency_cm-1": 328, "part_pm_per_V": 3.41, "kinetic_energy": "70% on O, 16% on Sn and 13% on Sc"}]}, "r_pm_per_V": {"r33": 4.07, "r13": 0.79, "r51": 0.61}, "electrons_parts_pm_per_V": {"r33": 0.46, "r13": 0.37, "r51": 0.33}, "ions_parts_pm_per_V": {"r33": 3.61, "r13": 0.43, "r51": 0.28}, "refractive_indices_for_light_polarised": {"across c": 2.151, "along c": 2.28}}, "ground_state": {"method": "r²SCAN", "program": "dft", "energy_above_hull_meV_per_atom": 47, "magnetic_order": "none"}, "notes_on_the_results": {"notes": ["The electrons' response keeps r²SCAN's own gap, which is about 2.7 eV on its k-mesh, though a mesh can miss the band edges. The cell is clamped, as above its acoustic resonances, so the part that a piezoelectric strain adds is left out.", "The product n³r is largest for about the same light and field as r.", "The ratio of n³r to the clamped permittivity along the field is largest for about the same light and field as r."]}, "run_times": {"this_property": ["r²SCAN DFPT Raman tensors and χ⁽²⁾ with their ground state (18 atoms, 75 k-points, further k-points of its own for the field's response): 57 s on 16 vCPUs (AMD EPYC).", "r²SCAN DFPT Γ-point phonons, permittivity and Born charges with their ground state (18 atoms, 64 k-points, further k-points of its own for the field's response): 50 s on 16 vCPUs (AMD EPYC).", "Together these used 29 vCPU-minutes."]}}